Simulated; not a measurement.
{"formula": "SnO", "space_group": "P4/nmm", "property": "a dopant's or impurity's charge states, levels and formation energy", "of": {"defect": "Hf on Sn's site"}, "series": ["Guests on Sn's site in SnO (P4/nmm)", "Hf on Sn's site in different crystals"], "results": {"r²SCAN+rVV10": {"method": {"name": "r²SCAN+rVV10 supercell at one k-point, searched from several starting structures in PBEsol, corrected for its size, and set against HSE06's band edges, with the energies of the states that are stable or nearly so from a larger supercell of 100 atoms at four k-points", "program": "VASP 6.6.1 for the supercells and the alignment of the band edges, and our DFT code for the host's permittivities, gap in HSE06 and competing phases, with our own scripts for the search, the relaxations and the size correction", "known_error": "As it's run here, against 33 measured levels of 4d and 5d metals on a site (21 in Si or Ge), this method was 0.18 eV off on average, or 14% of the gap (35% at worst), and mostly too high, where guessing mid-gap is 26% off. Any that it didn't find in the gap (5) count as at its edge. That passed our mark. For impurities of all sorts it missed our pass mark in Ge, since it lacked over a fifth of the levels and it often mistook the change from one guest to another: 29 levels were 24% of the gap off on average, and mostly too high. The tests of the method as it's run here weren't blind: the calculation, and our rules for which values count, were refined after results on those cases had been seen, though nothing was fitted to them. Formation energies were checked only for 8 interstitial 3d metals in Si, and were 0.43 eV (16%) from measured ones on average, and mostly too low.", "formation_energies": "They are VASP's, all raised by 0.19 eV, which is our DFT code's difference from it on single points at a charge of +1, each with its own elements. That is because VASP's PAW files here are lighter."}, "values": {"host_band_gap_in_HSE06_eV": 0.27, "stable_charges": [1, 0], "further_charges_may_be_stable": true, "transition_levels": [{"charges": "+1/0", "above_valence_band_eV": null, "below_conduction_band_eV": null}], "formation_energy_with_fermi_level_at_valence_band_top_eV": {"+2": 3.26, "+1": 3.12, "0": null}, "formation_energy_with_fermi_level_in_mid_gap_eV": 3.25, "growth_for_these_energies": {"favours_the_defect": "most", "chemical_potentials_from_elements_at_0_K_eV": {"Hf": -5.73, "Sn": 0.0}, "in_equilibrium_with": ["the phases into which the crystal would decompose, in its place", "solid SnO₂ from the Materials Project", "solid HfO₂ from the Materials Project"]}, "unpaired_electrons": {"+1": 1}}, "bader_charges": {"method": "Bader's partition of r²SCAN+rVV10's density in our DFT code, on VASP's structures and spins, in units of e. They are usually much smaller than formal charges.", "by_the_cell's_charge": {"+1": {"guest": 2.14, "atom_that_it_replaces": 1.33, "nearest_neighbours": [{"element": "O", "count": 4, "mean_charge": -1.35, "in_the_perfect_crystal": -1.33}]}}}, "second_code": {"method": "Our DFT code repeated the stable states in r²SCAN+rVV10 as single points on VASP's structures and spins, with its own PAW files and its own energies of the elements. It then searched each for a lower electronic state, with the spin free and the atoms held. The structures, the band edges, any change in a larger supercell and any hydrogen-like estimate are taken from the first calculation, so those aren't checked.", "formation_energy_from_the_elements_in_mid_gap": {"VASP_eV": -2.67, "dft_eV": -2.48, "difference_as_percent": 7.1}, "search_by_charge": {"+1": "It found no state more than 0.05 eV lower."}}}, "HSE06": {"method": {"name": "HSE06 supercell at one k-point, with the atoms relaxed from where r²SCAN+rVV10 left them after a search in PBEsol, and corrected for its size, with r²SCAN+rVV10's changes of energy in a larger supercell of 100 atoms at four k-points", "program": "Our DFT code, after the semilocal runs in VASP 6.6.1, with our own scripts for the search, the relaxations and the size correction", "known_error": "As it's run here, against 33 measured levels of 4d and 5d metals on a site (21 in Si or Ge), this method was 0.12 eV off on average, or 10% of the gap (32% at worst), and mostly too high, where guessing mid-gap is 26% off. Any that it didn't find in the gap (6) count as at its edge. That passed our mark. For impurities of all sorts it missed our pass mark in Ge, since it lacked over a fifth of the levels and it often mistook the change from one guest to another: 30 levels were 24% of the gap off on average, and mostly too high. The tests of the method as it's run here weren't blind: the calculation, and our rules for which values count, were refined after results on those cases had been seen, though nothing was fitted to them."}, "values": {"host_band_gap_eV": 0.33, "stable_charges": [1, 0], "further_charges_may_be_stable": true, "transition_levels": [{"charges": "+1/0", "above_valence_band_eV": null, "below_conduction_band_eV": null}]}}, "DD-RSH-CAM": {"method": {"name": "DD-RSH-CAM supercell at one k-point, with the atoms relaxed from where r²SCAN+rVV10 left them after a search in PBEsol, and corrected for its size, with r²SCAN+rVV10's changes of energy in a larger supercell of 100 atoms at four k-points", "program": "Our DFT code, after the semilocal runs in VASP 6.6.1, with our own scripts for the search, the relaxations and the size correction", "known_error": "As it's run here, against 31 measured levels of 4d and 5d metals on a site (21 in Si or Ge), this method was 0.17 eV off on average, or 13% of the gap (32% at worst), and mostly too high, where guessing mid-gap is 25% off. Any that it didn't find in the gap (6) count as at its edge. That passed our mark. It gave no value for 2 more. For impurities of all sorts it missed our pass mark in Ge, since it lacked over a fifth of the levels and it often mistook the change from one guest to another: 30 levels were 23% of the gap off on average, and mostly too high. The tests of the method as it's run here weren't blind: the calculation, and our rules for which values count, were refined after results on those cases had been seen, though nothing was fitted to them."}, "values": {"host_band_gap_eV": 0.56, "stable_charges": [2, 1, 0], "further_charges_may_be_stable": true, "transition_levels": [{"charges": "+2/+1", "above_valence_band_eV": 0.23, "below_conduction_band_eV": 0.33}, {"charges": "+1/0", "above_valence_band_eV": null, "below_conduction_band_eV": null}], "capture_of_a_carrier": {"charge_before": 2, "captures": "electron", "zero_phonon_line_eV": 0.33, "relaxation_energy_eV": 0.26, "mean_phonon_energy_meV": 49, "huang_rhys_factor": 5.2, "classical_barrier_to_nonradiative_capture_eV": 0.01, "emission_peak_if_radiative_eV": null, "emission_width_at_300_K_eV": null}}}}, "agreement": "The functionals r²SCAN+rVV10, HSE06 and DD-RSH-CAM agree that this defect can turn positive (a donor level), but not on its charges: in r²SCAN+rVV10 and HSE06 it is stable at a charge of +1 and 0; in DD-RSH-CAM at +2, +1 and 0. A level counts here however deep it is, and needn't dope the crystal. In HSE06 a state at a disputed charge isn't counted, so that difference may not be real. Further charges may be stable in each. No level has a value in two of them. Levels that aren't settled in r²SCAN+rVV10, HSE06 and DD-RSH-CAM are left out of this comparison, and may differ more. These results aren't independent: the hybrids start from r²SCAN+rVV10's structures and spins, or from each other's, and try no other charge, and r²SCAN+rVV10 takes HSE06's band edges.", "formation_energy_from_the_elements_in_mid_gap": {"about": "The guest comes from its element at 0 K, and any atom that it replaces returns to its own, so no compound limits their chemical potentials. The Fermi level is in the middle of HSE06's gap, and each method has its own lowest charge there. The elements have r²SCAN's structures and magnetic orders in each method, but for weak moments and moves worth under 0.05 eV, and any change that r²SCAN found in a larger supercell is added in each. Unless it's noted otherwise, the r²SCAN and rev-vdW-DF2 values are VASP's, shifted by our DFT code's difference from it on single points in r²SCAN. The HSE06 value comes from the same code and supercells as its levels, with no dispersion forces. The rev-vdW-DF2 value comes from single points in VASP on r²SCAN's structures and spins, at each charge within 0.5 eV of the lowest in r²SCAN. HSE06's and rev-vdW-DF2's formation energies haven't been checked against measurements.", "r²SCAN+rVV10": {"program": "VASP, shifted towards our DFT code", "charge": 1, "energy_eV": -2.48}, "HSE06": {"no_value": "It isn't settled in this method."}, "rev-vdW-DF2": {"program": "VASP, shifted towards our DFT code", "charge": 1, "energy_eV": -2.08}, "agreement": {"on_the_sign": "they agree", "spread_eV": 0.4, "spread_as_percent_of_the_mean_size": 18}}, "explaining_quantities": {"about": "These are for the first supercell, and the charges that came out stable, except those whose energy is only an estimate. Each functional relaxes from the last one's structure, and stops once it's predicted to gain under 8 meV more (16 in r²SCAN, after its first step), so distances may be a few hundredths of an Å off its own minimum, or still the last one's. One k-point can split bonds that should be equal, by as much as 6% for a soft centre in a narrow gap, and so a splitting of that size doesn't show a real distortion. A guest's move off its site may be false too. Orbitals are Kohn–Sham ones at the supercell's one k-point, which misses the band edges, and count from that functional's own valence-band top with no correction for the cell's charge, so they aren't transition levels. The nearest atoms needn't all be bonded.", "host_band_edges_on_r²SCAN+rVV10's_structure_with_the_mean_potentials_aligned": {"r²SCAN+rVV10": {"valence_band_top_eV": 0.0, "conduction_band_bottom_eV": 0.03}, "HSE06": {"valence_band_top_eV": -0.16, "conduction_band_bottom_eV": 0.11}}, "host_static_permittivity_in_r²SCAN_principal_values": [12.6, 22.2, 22.2], "r²SCAN+rVV10": {"moments_and_shares": "within VASP's atomic spheres", "nearest_atoms_of_the_replaced_atom_Å": {"O": [2.22, 2.22, 2.22, 2.22]}, "by_charge": {"+1": {"no_atom_moved_in_this_functional": true, "nearest_atoms_Å": {"O": [2.02, 2.03, 2.03, 2.04]}, "guest_off_its_site_Å": 0.25, "largest_move_of_a_host_atom_Å": 0.11, "the_cell's_moment_μB": 1, "moment_on_the_guest_μB": 0.3, "highest_filled_orbital": {"eV": -0.02, "percent_on_the_guest": 32}, "lowest_empty_orbital": {"eV": 0.74, "percent_on_the_guest": 17}}}}, "HSE06": {"moments_and_shares": "Hirshfeld's and Voronoi's, in our DFT code", "nearest_atoms_of_the_replaced_atom_Å": {"O": [2.21, 2.21, 2.21, 2.21]}, "by_charge": {"+2": {"is_settled": false, "nearest_atoms_Å": {"O": [2.03, 2.03, 2.04, 2.04]}, "guest_off_its_site_Å": 0.16, "largest_move_of_a_host_atom_Å": 0.16, "the_cell's_moment_μB": 0, "highest_filled_orbital": {"eV": -0.58, "percent_on_the_guest": 3}, "lowest_empty_orbital": {"eV": 0.74, "percent_on_the_guest": 30}}, "+1": {"is_settled": false, "nearest_atoms_Å": {"O": [2.04, 2.04, 2.05, 2.05]}, "guest_off_its_site_Å": 0.24, "largest_move_of_a_host_atom_Å": 0.1, "the_cell's_moment_μB": 1, "moment_on_the_guest_μB": 0.44, "highest_filled_orbital": {"eV": 0.01, "percent_on_the_guest": 32}, "lowest_empty_orbital": {"eV": 1.09, "percent_on_the_guest": 17}}}}, "DD-RSH-CAM": {"moments_and_shares": "Hirshfeld's and Voronoi's, in our DFT code", "nearest_atoms_of_the_replaced_atom_Å": {"O": [2.2, 2.2, 2.2, 2.2]}, "by_charge": {"+2": {"nearest_atoms_Å": {"O": [2.02, 2.03, 2.03, 2.03]}, "guest_off_its_site_Å": 0.17, "largest_move_of_a_host_atom_Å": 0.15, "the_cell's_moment_μB": 0, "highest_filled_orbital": {"eV": -0.56, "percent_on_the_guest": 4}, "lowest_empty_orbital": {"eV": 0.94, "percent_on_the_guest": 31}}, "+1": {"nearest_atoms_Å": {"O": [2.04, 2.04, 2.04, 2.04]}, "guest_off_its_site_Å": 0.25, "largest_move_of_a_host_atom_Å": 0.09, "the_cell's_moment_μB": 1, "moment_on_the_guest_μB": 0.44, "highest_filled_orbital": {"eV": 0.0, "percent_on_the_guest": 32}, "lowest_empty_orbital": {"eV": 1.3, "percent_on_the_guest": 18}}}}}, "structure": {"host": {"relaxed_in": "r²SCAN+rVV10", "relaxed_by": "our DFT code", "origin_choice": 2, "cell": {"a": 3.795, "c": 4.767}, "sites": [["Sn", "2c", 0.25, 0.25, 0.2403], ["O", "2a", 0.75, 0.25, 0]], "starting_structure": "a measured one from the Crystallography Open Database"}, "defect_in_r²SCAN+rVV10": {"supercell_vectors_Å": [[7.589, -3.795, 4.767], [3.795, 7.589, -4.767], [-3.795, 7.589, 4.767]], "the_16_nearest_atoms_from_the_guest_by_charge_Å": {"+1": [["O", -1.85, 0.03, -0.83], ["O", 1.86, -0.02, -0.82], ["O", -0.02, -1.86, -0.81], ["O", 0.03, 1.87, -0.8], ["Sn", 1.92, 1.92, -2.05], ["Sn", -1.91, 1.93, -2.06], ["Sn", 1.92, -1.92, -2.05], ["Sn", -1.93, -1.92, -2.05], ["Sn", 1.84, 1.83, 2.69], ["Sn", -1.84, -1.81, 2.71], ["Sn", 1.81, -1.85, 2.71], ["Sn", -1.84, 1.84, 2.71], ["Sn", 3.84, 0.0, 0.27], ["Sn", -3.85, 0.03, 0.25], ["Sn", 0.01, -3.86, 0.24], ["Sn", 0.03, 3.87, 0.23]]}}}, "notes": {"on all the methods": ["Charges from +2 to 0 were calculated, in a supercell of 48 atoms whose images lie 9.7 Å apart. There, at one mean-value k-point, away from Γ, VASP relaxed 19 defect structures with PBEsol, and then, with r²SCAN+rVV10, the best at each charge that the defect held. A relaxation stops, often at its first step in the second functional, once it is predicted to gain under 4 meV more in the first or 8 meV in the second (16 after its first step), and that gain is counted. One that runs out of steps may have up to 50 meV left. The size correction (after Kumagai and Oba) uses a static permittivity of 13 to 22 by axis. That permittivity may not be converged. Of the structures in PBEsol, 12 began from random distortions, at charges of +2, +1 and 0. Where PBEsol left other forms near the best there, the lowest few were relaxed in r²SCAN+rVV10 too. That stage found no clearly lower state that is counted.", "Only the nearest neighbours are listed, so longer bonds may be left out.", "Every value leaves out spin–orbit coupling. It is strong in the 5d shell of Hf, so any level or spin that involves that shell is less sure.", "The host was relaxed with its symmetry kept. On a coarser k-mesh that both codes took, VASP's gap with the supercell's PAW files differs from our DFT code's in HSE06 by +0.017 eV (+6.2%), and in DD-RSH-CAM by +0.030 eV (+8.4%).", "DD-RSH-CAM's share of exact exchange comes from the electronic permittivity in r²SCAN, and wasn't made self-consistent. Fitted to the screening in the random-phase approximation on r²SCAN's bands, its inverse range is 1.30 Å⁻¹.", "The search can still miss a lower structure. In 91 settled defects of a random sample, twelve further random starting structures at each charge that they held lowered the least energy at some Fermi level by over 0.1 eV in 11, in r²SCAN's first supercell. The median of those falls was 0.4 eV (17% of the gap), and the largest 1.9 eV. Counting unstable charges too, 27 of 424 states fell by over 0.1 eV. This record's values include no such further random structures.", "To scale any error here, 0.1 eV is 37% of this crystal's gap in HSE06. The tests and other runs of ours that the methods' notes cite mostly used earlier builds of the programs."], "on r²SCAN+rVV10": ["Aligned by the mean electrostatic potential, HSE06's valence-band top lies 0.16 eV below r²SCAN+rVV10's, and its conduction-band bottom 0.08 eV above r²SCAN+rVV10's, whose gap is 0.03 eV with the supercell's settings. Since its bands meet or nearly do, r²SCAN+rVV10's edges needn't be the same states as HSE06's, so whatever rests on them is rough. Unless it is said below, a deep level stays put while those edges move, so its depth changes by that edge's shift.", "With r²SCAN+rVV10, VASP also relaxed the states that are stable or nearly so in a larger supercell, of 100 atoms whose images lie 12.3 Å apart, and corrected them likewise. That changed their energies by +0.06 eV at +1. In that cell they and the perfect crystal were last relaxed with four k-points in place of one, which by itself changed their energies by up to 0.01 eV. The results include those changes, while the structures are the first cell's. Any other charge takes the change of the nearest one that was repeated. Counting from the valence-band top, the first cell alone gave (+1/0) not settled.", "Where one more hole or electron leaves the structure and the other spins much as they were, the number of such carriers that are taken to move with their band edge grows by at most one, and beyond the stable charges it doesn't fall. ", "The level (+1/0) isn't given: a further electron may well be held like the one before it, but this method can't show how deeply. It isn't known whether the defect can turn negative.", "At a charge of +1, with one unpaired electron and 49% of the atoms' spin on one Hf, it has 4 O at 2.03 Å, where Sn had 4 O at 2.22 Å.", "These energies put the crystal 40 meV per atom above its competing phases of other formulas, so it is taken as level with them, which narrows the chemical potentials' range or fixes them.", "Where Hf has a partly filled d or f shell, its levels are less sure, since r²SCAN misplaces such a shell.", "These further numbers aren't settled. By r²SCAN+rVV10's own states, at +2, +1 and 0, (+1/0) lies 0.37 eV inside the conduction band.", "These numbers aren't settled, and are only for information. With the Fermi level at the valence-band top, the formation energy came out at 3.38 eV or less at a charge of 0. A bound isn't a run's energy, but that of the next charge with a weakly bound carrier added.", "O₂ is taken as no richer than at 1000 K and 1 bar, and all else is at 0 K.", "At a charge of +2, where it isn't stable, the last carriers may be the band's own, which only so small a cell holds near the defect.", "The chemical potentials rest on energies at 0 K in r²SCAN+rVV10, by our DFT code, of the elements, the host and any competing phases, each relaxed within its symmetry and searched for lower magnetic states in small cells. Those phases were picked from lists of known and predicted crystals by earlier calculations and learned potentials' estimates, so one may have been missed. Unmeasured cells that seem to be only the host with a little of the guest weren't counted."], "on HSE06": ["Our DFT code then relaxed the perfect cell and three of the defect's structures in HSE06, on the same lattice but without dispersion forces. The perfect cell's atoms moved by up to 0.02 Å, which gained 0.05 eV, and the defect's structures were given the same moves beforehand. The valence-band top and the gap of 0.33 eV are HSE06's by our DFT code for the crystal's own cell, whose atoms were relaxed likewise, but on a k-mesh and with its symmetry kept. That widened the gap by 0.06 eV.", "A charge of +2 isn't counted, since its last carriers may belong to the host, and stay near the defect only in so small a cell. But it may be a real state of the defect.", "At each structure's end our DFT code searched for a lower electronic state, with the net spin free. The atoms were held in that search, so it can miss a state that is lower only once they have moved. For the states that count it found none more than 0.03 eV lower.", "With r²SCAN+rVV10, VASP also relaxed the states that are stable or nearly so in a larger supercell, of 100 atoms whose images lie 12.3 Å apart, and corrected them likewise. That changed their energies by +0.06 eV at +1. In that cell they and the perfect crystal were last relaxed with four k-points in place of one, which by itself changed their energies by up to 0.01 eV. HSE06 wasn't run in that cell, and its energies at those charges are given the same changes. Any other charge takes the change of the nearest one that was repeated.", "As the Fermi level rises through the gap, the defect's charge seems to go from +2 to +1, then 0. (+2/+1) isn't settled, and came out 0.12 eV above the valence-band top and 0.21 eV below the conduction-band bottom. (+1/0) isn't settled: at a charge of 0, a further electron may well be held like the one before it, but this method can't show by how much. It isn't known whether the defect can turn negative.", "Counting from the valence-band top, the study from r²SCAN+rVV10's energies, in HSE06's gap of 0.27 eV on r²SCAN's structure, has (+1/0) not settled.", "At a charge of +2, it has 4 O at 2.03 Å, where Sn had 4 O at 2.21 Å. At a charge of +1, with one unpaired electron and 44% of the atoms' spin on one Hf, it has 4 O at 2.04 Å, where Sn had 4 O at 2.21 Å.", "The defect's own relaxation in HSE06 gained 0.01 eV at +2, 0.02 eV at +1 and 0.01 eV at 0.", "Where Hf has a partly filled d or f shell, its levels are less sure, since its starting structures and spins come from semilocal functionals, and a hybrid too can misplace such a shell. That near the valence-band top, and at so high a charge, (+2/+1) may not lie in the gap at all, given the error of the correction for the cell's size.", "These further numbers aren't settled. By HSE06's own states, at +2, +1 and 0, (+1/0) lies 0.33 eV inside the conduction band."], "on DD-RSH-CAM": ["Our DFT code then relaxed the perfect cell and three of the defect's structures in DD-RSH-CAM, on the same lattice but without dispersion forces. The perfect cell's atoms moved by up to 0.03 Å, which gained 0.26 eV, and the defect's structures were given the same moves beforehand. The valence-band top and the gap of 0.56 eV are DD-RSH-CAM's by our DFT code for the crystal's own cell, whose atoms were relaxed likewise, but on a k-mesh and with its symmetry kept. That widened the gap by 0.20 eV. DD-RSH-CAM's share of exact exchange falls from 100% at short range to 13% at long range, which is the inverse of the crystal's electronic permittivity, and is half way between at 0.4 Å.", "The study in r²SCAN doesn't give +2 as a stable charge. In the hybrid, our test of the orbitals doesn't show the last carriers there to be the band's own. They may still lie largely on the host's atoms, so that charge is less sure.", "At each structure's end our DFT code searched for a lower electronic state, with the net spin free. The atoms were held in that search, so it can miss a state that is lower only once they have moved. For the states that count it found none more than 0.03 eV lower.", "With r²SCAN+rVV10, VASP also relaxed the states that are stable or nearly so in a larger supercell, of 100 atoms whose images lie 12.3 Å apart, and corrected them likewise. That changed their energies by +0.06 eV at +1. In that cell they and the perfect crystal were last relaxed with four k-points in place of one, which by itself changed their energies by up to 0.01 eV. DD-RSH-CAM wasn't run in that cell, and its energies at those charges are given the same changes. Any other charge takes the change of the nearest one that was repeated.", "As the Fermi level rises through the gap, the defect's charge goes from +2 to +1, then 0. (+2/+1) lies 0.23 eV above the valence-band top and 0.33 eV below the conduction-band bottom. (+1/0) isn't settled: at a charge of 0, a further electron may well be held like the one before it, but this method can't show by how much. It isn't known whether the defect can turn negative.", "Counting from the valence-band top, the study from r²SCAN+rVV10's energies, in HSE06's gap of 0.3 eV, has (+1/0) not settled.", "At a charge of +2, it has 4 O at 2.03 Å, where Sn had 4 O at 2.20 Å. At a charge of +1, with one unpaired electron and 44% of the atoms' spin on one Hf, it has 4 O at 2.04 Å, where Sn had 4 O at 2.20 Å.", "The defect's own relaxation in DD-RSH-CAM gained 0.02 eV at +2, 0.02 eV at +1 and 0.01 eV at 0.", "At a charge of +2 the defect can capture an electron from the conduction-band bottom, which frees 0.33 eV. The atoms then move, by 2.2 amu^½ Å in mass-weighted distance, and give 0.26 eV to phonons, so the emission peaks at 0.08 eV. Of that relaxation, 0.12 eV is the correction for the cell's size, mostly for the ions' polarisation beyond it. The motion and its forces are only those within the cell. By the forces that set off that motion, the phonons' mean energy is 49 meV, and so the Huang–Rhys factor is 5.2. That makes the band 0.26 eV wide at half its height in the cold, and 0.31 eV at 300 K. The two states' parabolas cross 0.01 eV up, which is the classical barrier to capture without light. Any error in DD-RSH-CAM's gap passes into these energies. Stiff modes rule the phonons' mean energy, so the Huang–Rhys factor is a lower bound. This isn't the light of a transition within Hf's own d or f shells, which wasn't calculated. By these energies so much of what the capture frees goes to phonons that it would hardly give light, so its peak and width are only for information. This hybrid's light, as it's calculated here, wasn't checked against measurement. This capture's relaxation rests on one k-point in the first supercell, and has no usable check on more. ", "Where Hf has a partly filled d or f shell, its levels are less sure, since its starting structures and spins come from semilocal functionals, and a hybrid too can misplace such a shell. That near the valence-band top, and at so high a charge, (+2/+1) may not lie in the gap at all, given the error of the correction for the cell's size.", "These further numbers aren't settled. By DD-RSH-CAM's own states, at +2, +1 and 0, (+1/0) lies 0.20 eV inside the conduction band.", "In our tests on oxides of Zn, Cd or main-group metals, DD-RSH-CAM's gap was usually wider than the measured one, in nine of them by 0.7 eV on average. So this gap may be too wide, and levels may lie nearer one edge or both than is given."]}, "run_times": ["HSE06 single point, with a search for lower states, in our DFT code (48 atoms): 163 s on 8 vCPUs (AMD EPYC).", "HSE06 relaxation, with a search for lower states, in our DFT code, 4 runs (48 atoms): 127 to 348 s each on 8 vCPUs (AMD EPYC, Intel Xeon).", "HSE06 band edges of the host in our DFT code (4 atoms): 5 s on 16 vCPUs (AMD EPYC).", "HSE06 relaxation of the host's own cell in our DFT code (4 atoms): 30 s on 8 vCPUs (Intel Xeon).", "HSE06 band edges of the host in our DFT code (4 atoms): 15 s on 8 vCPUs (AMD EPYC).", "DD-RSH-CAM single point, with a search for lower states, in our DFT code, 2 runs (48 atoms): 249 to 467 s each on 8 vCPUs (AMD EPYC, Intel Xeon).", "DD-RSH-CAM relaxation, with a search for lower states, in our DFT code, 4 runs (48 atoms): 233 to 1,052 s each on 8 vCPUs (AMD EPYC, Intel Xeon).", "DD-RSH-CAM band edges of the host in our DFT code (4 atoms): 12 s on 16 vCPUs (AMD EPYC).", "DD-RSH-CAM relaxation of the host's own cell in our DFT code (4 atoms): 20 s on 8 vCPUs (AMD EPYC).", "DD-RSH-CAM band edges of the host in our DFT code (4 atoms): 45 s on 8 vCPUs (Intel Xeon).", "HSE06 single point of a reference in our DFT code, 2 runs (2 atoms): 22 to 61 s each on 8 vCPUs (AMD EPYC).", "r²SCAN+rVV10 single point, with a search for lower states, in our DFT code, 2 runs (48 atoms): 29 to 99 s each on 8 vCPUs (AMD EPYC).", "r²SCAN+rVV10 single point of a reference in our DFT code, 2 runs (2 atoms): 4 to 15 s each on 8 vCPUs (AMD EPYC, Intel Xeon)."]}